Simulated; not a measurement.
{"formula": "Ga2Sn2S5", "space_group": "Pna2_1", "property": "relaxed structure and ground state", "method": {"name": "OFR2", "program": "VASP 6.6.1", "in_general": "The crystal is relaxed with density functional theory in VASP, a plane-wave PAW code, using OFR2, a meta-GGA functional that takes the density's Laplacian in place of the orbitals' kinetic energy, with spin. DFT starts from a learned potential's guess (PET-MAD or PET-OMat) where that lies near the starting structure, and from the starting structure too where the guess goes far. A few collinear magnetic orders are tried wherever a moment survives, and the relaxation keeps the starting symmetry unless such an order lowers it. All this is at 0 K, for perfectly ordered crystals, without zero-point energy, spin–orbit coupling, a Hubbard U or long-range dispersion forces. VASP gives the energies, forces and stresses, and our own optimiser moves the atoms and the cell, with the stress corrected for the finite cutoff. In our tests 14 of 17 magnets with up to four atoms gave a result, for 4 to 38 core-hours each, and most larger ones hadn't after three hours on 16 CPUs. Its stress missed its energy's slope by enough to move the volumes of elemental H, Mn and Fe by 4 to 5%, and its forces on Zr were noisy by up to 0.08 eV/Å. Two elements that it doesn't take here converged in it to energies that seem too low by over 0.1 eV per atom, and a compound could do the same.", "caveats": ["In our tests this functional took one or more elements, which it isn't run on, to energies that seem too low by over 0.1 eV per atom. A compound could do the same."]}, "structure": {"cell": {"a": 12.373, "b": 6.235, "c": 10.845}, "sites": [["Ga", "4a", 0.1803, 0.1478, 0], ["Ga", "4a", 0.2313, 0.6411, 0.168], ["Sn", "4a", 0.0208, 0.445, 0.5243], ["Sn", "4a", 0.0423, 0.0514, 0.3], ["S", "4a", 0.0021, 0.1387, 0.0585], ["S", "4a", 0.0581, 0.6408, 0.2456], ["S", "4a", 0.1728, 0.9644, 0.8166], ["S", "4a", 0.2127, 0.49, 0.6468], ["S", "4a", 0.2257, 0.4949, 0.9771]], "relaxed_in": "OFR2", "starting_structure": "a measured one from the Crystallography Open Database", "before_relaxation": {"space_group": "Pna2_1", "cell": {"a": 12.41, "b": 6.22, "c": 10.88}, "sites": [["Ga", "4a", 0.1804, 0.145, 0], ["Ga", "4a", 0.2321, 0.6374, 0.1695], ["Sn", "4a", 0.0212, 0.4455, 0.527], ["Sn", "4a", 0.0452, 0.0508, 0.3004], ["S", "4a", 0.0031, 0.138, 0.0578], ["S", "4a", 0.0595, 0.6377, 0.246], ["S", "4a", 0.1711, 0.964, 0.8156], ["S", "4a", 0.2142, 0.4879, 0.6471], ["S", "4a", 0.2271, 0.4934, 0.9778]]}}, "values": {"volume_Å3_per_atom": 23.24, "density_g_per_cm3": 4.26, "formation_energy_eV_per_atom": -0.632, "band_gap_eV": 1.65, "least_direct_gap_eV": 1.72, "magnetic_order": "none"}, "measured": ["Measured at an unlisted temperature: a = 12.410 Å, b = 6.220 Å and c = 10.880 Å (Acta Crystallographica C 39, 814, 1983; COD 2020143). The relaxed volume is 0.4% smaller. In the measured cell, the relaxed fractional coordinates put every atom within 0.04 Å of its measured place."], "notes_on_the_results": {"notes": ["Relaxed Ga₂Sn₂S₅: space group Pna2_1, 36 atoms in the primitive cell, 23.24 Å³ per atom, 4.26 g/cm³", "Neighbours: Ga1 and Ga2 have 4 S at 2.25 to 2.30 Å [GaS₄ tetrahedron, angles 101 to 118°]. Sn1 has 5 S (3 at 2.64 to 2.74 and 2 at 3.11 to 3.29 Å) [1 more S at 3.67 Å]. Sn2 has 4 S (3 at 2.63 to 2.72 and 1 at 3.09 Å) [SnS₄, all to one side, with angles of 75 to 156°; 2 more S at 3.47 to 3.48 Å]. S1 and S2 have 1 Ga at 2.29 to 2.30 Å and 3 Sn (2 at 2.63 to 2.72 and 1 at 3.09 to 3.29 Å). S3 and S4 have 2 Ga at 2.28 to 2.30 Å (108 to 110° apart) and 1 Sn at 2.67 to 2.74 Å. S5 has 2 Ga at 2.25 and 2.26 Å (107° apart) and 1 Sn at 3.11 Å. The shortest Sn–Sn distance is 3.47 Å, Ga–Sn 3.53 Å and Ga–Ga 3.63 Å.", "Formation energy: −0.632 eV per atom, from α-Ga (space group Cmce), grey Sn (space group Fd-3m) and orthorhombic S₈ (space group Fddd).", "Magnetism: no moments survive from a start with parallel spins.", "Band gap (OFR2): 1.65 eV, indirect, from a point near k = (0, 0.2, 0) to a point near k = (0.5, 0.33, 0.07). At their nearest, the two edges' k-points lie 0.29 Å⁻¹ apart. The least direct gap is 1.72 eV, at a point near k = (0, 0.29, 0). Here k is in the reciprocal axes of the conventional cell."]}, "run_times": {"this_calculation": ["The learned potential PET-MAD, first guess at the structure, which DFT may not use (36 atoms): 17 s on 4 vCPUs (AMD EPYC).", "VASP, OFR2 single point, 2 runs (36 atoms): 12 min (8 k-points, spin-polarised, light settings) and 21 min (45 k-points) on 16 vCPUs (AMD EPYC).", "The learned potential PET-OMat, finite-difference Hessian to precondition DFT's relaxation (36 atoms): 14 s on 4 vCPUs (AMD EPYC).", "VASP, OFR2 relaxation (36 atoms, 8 k-points, 4 steps): 26 min on 16 vCPUs (AMD EPYC).", "VASP, OFR2 single point with band energies (36 atoms, 12 k-points, bands at 95 k-points): 57 min on 16 vCPUs (AMD EPYC).", "Together these used 31 vCPU-hours."]}}